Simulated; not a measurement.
{"formula": "K2HgPo", "space_group": "Fm-3m", "property": "refractive index and optical absorption", "method": {"name": "r²SCAN with spin–orbit coupling, by independent particles, with the shift that would give HSE06's gap without the coupling, and without excitons, local fields or phonons", "program": "dft", "known_error": "In our tests it missed 15 measured gaps of compounds of Tl, Pb or Bi by 0.4 eV on average, mostly too low, and eight refractive indices were 4% too high."}, "notes": ["Each transition is smeared by 0.1 eV, which limits how well an onset is placed.", "The remaining notes are on the crystal's structure and ground state.", "Nearly all the compounds of Po from which the hull is built are copies of like elements' compounds, so a missing competing phase is likelier than usual.", "Without spin–orbit coupling, the gap in r²SCAN+rVV10 of a compound of Pb, Bi or Po can be far wider than the real one, as it is in PbTe and Bi₂Te₃.", "With spin–orbit coupling a gap in r²SCAN+rVV10 is usually too narrow, so it needn't be nearer the real one than the gap without."], "caution": "Some of these results are doubtful; see the notes after them.", "structure": {"cell": {"a": 8.321}, "sites": [["K", "8c", 0.25, 0.25, 0.25], ["Hg", "4a", 0, 0, 0], ["Po", "4b", 0.5, 0.5, 0.5]], "relaxed_in": "r²SCAN+rVV10", "starting_structure": "a guess, made by putting other elements into another crystal's structure, with its cell estimated from like compounds, by learned potentials and a fit to DFT's volumes"}, "values": {"refractive_index_at_long_wavelengths": 2.88, "electronic_permittivity": 8.27, "refractive_index_at_589_nm": 3.8, "abbe_number": null, "onset_of_direct_absorption_at_1_per_μm_eV": 1.45, "onset_above_band_gap_eV": 0.0, "onset_of_direct_absorption_at_10_per_μm_eV": 1.77, "direct_absorption_at_589_nm_per_μm": 39, "efficiency_of_an_ideal_solar_cell_0.5_μm_thick_by_direct_absorption_percent": 32.0}, "ground_state": {"method": "r²SCAN+rVV10", "program": "dft", "energy_above_hull_meV_per_atom": 0, "magnetic_order": "none"}, "notes_on_the_results": {"notes": ["Every transition is moved up by 0.13 eV, which without the coupling would make the least direct gap 2.01 eV, as in HSE06. The coupling narrows r²SCAN's least direct gap by 0.56 eV, to 1.32 eV, which the shift makes 1.45 eV. It narrows r²SCAN's band gap by 0.56 eV, and the same change turns the 2.01 eV in HSE06 into 1.45 eV.", "Up to 8 eV, the mean ε₂, smoothed by 0.1 eV, has peaks of 14 at 2.2 eV and 4.1 at 6.0 eV.", "Light of 589 nm lies above the direct gap, so the index there is the real part of a complex one, which we haven't tested and which can change fast with the wavelength. The index doesn't rise from 656 nm to 486, where it is 4.25 and 3.06, so it has no Abbe number.", "Sunlight (AM1.5G) offers 30.8 mA/cm² above the band gap of 1.45 eV, of which a film 500 nm thick on a mirror, with no reflection at its front, absorbs 30.2. With only the radiative loss of a perfect absorber with that gap, a film's efficiency would be 32.0%.", "Without the coupling, by the same functional and shift, absorption would reach 1 per μm at 2.14 eV, which is 0.13 eV above its band gap of 2.01 eV; at 589 nm the absorption would be 0.67 per μm and the index 3.41; a film's efficiency would be 19.3%."]}, "run_times": {"this_property": ["r²SCAN single point, 2 runs (4 atoms): 4 s (4×4×4 k-mesh) and 4 s (7×7×7 k-mesh) on 4 vCPUs (Intel Xeon).", "r²SCAN single point with band energies, 2 runs (4 atoms, 4×4×4 k-mesh): 4 s (bands at 12 k-points) and 5 s (bands at 33 k-points) on 4 vCPUs (Intel Xeon).", "HSE06 single point (4 atoms, 4×4×4 k-mesh): 9 s on 16 vCPUs (Intel Xeon).", "r²SCAN+SOC single point with band energies (4 atoms, 4×4×4 k-mesh, with a search for the band edges over many further k-points): 14 s on 16 vCPUs (Intel Xeon).", "r²SCAN+SOC single point with independent-particle optics (4 atoms, 5×5×5 k-mesh, 30×30×30 k-mesh for the optics, 52 empty bands): 16 min on 16 vCPUs (Intel Xeon).", "r²SCAN single point with independent-particle optics (4 atoms, 5×5×5 k-mesh, 30×30×30 k-mesh for the optics, 26 empty bands): 1.7 min on 16 vCPUs (Intel Xeon).", "r²SCAN single point with independent-particle optics (4 atoms, 5×5×5 k-mesh, 26 empty bands, k·p interpolation between the k-points): 23 s on 4 vCPUs (Intel Xeon).", "Together these used 4.9 vCPU-hours."]}}